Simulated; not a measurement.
{"formula": "La2Cu4AuGa3", "space_group": "P-4m2", "property": "relaxed structure and formation energy", "method": {"name": "r²SCAN", "program": "dft", "known_error": "On alloys and other crystals with few anions or none in our tests, it missed measured formation enthalpies by 0.05 eV per atom and volumes by 1.5% on average. Its competing phases and elements may have used any of our builds. Put on one zero, their energies agreed within 0.13 meV per atom in nine of ten, but about one magnetic run in fifty ended in another state."}, "notes": ["A learned potential took the relaxation's first steps, and DFT finished it. No distortion of lower symmetry was looked for, except any that an order of spins or orbitals brings, so the crystal may be unstable against one.", "The values with spin–orbit coupling rest on a further run, with no atom moved. All the others leave it out.", "The hull is built from a list of measured and predicted phases of these elements, in the same method. Most of those were relaxed by a learned potential and then loosely by DFT, which in a few left the potential's cell as it was.", "In our tests the cohesive energies of 22 transition metals missed by 0.4 eV per atom on average, and a compound carries its elements' errors in proportion.", "The states at the Fermi level are averaged over about 0.1 eV.", "A label such as Cu1 counts that element's sites, in the structure's order.", "The formation energy is relative to double hcp La, fcc Cu, fcc Au and α-Ga.", "Our list of phases has no other structure of this formula, so none was compared."], "values": {"formation_energy_eV_per_atom": -0.452, "energy_above_hull_meV_per_atom": 65, "cohesive_energy_eV_per_atom": 3.99, "band_gap_eV": 0.0, "states_at_fermi_level_per_eV_per_atom": 0.57, "unenhanced_sommerfeld_coefficient_mJ_per_K2_per_mol_of_atoms": 1.34, "density_g_per_cm3": 8.35, "volume_Å3_per_atom": 18.65, "magnetic_order": "none", "formation_energy_with_spin_orbit_eV_per_atom": -0.457, "band_gap_with_spin_orbit_eV": 0.0, "states_at_fermi_level_with_spin_orbit_per_eV_per_atom": 0.57, "dimensions_of_bonding": 3, "is_polar": false, "nearest_neighbours_Å": {"Cu–Ga": 2.42, "Cu–Au": 2.55, "La–Cu": 3.27}, "neighbours": {"La": "8 Cu (4 at 3.27 and 4 at 3.28 Å), 2 Au at 3.31 Å and 6 Ga (2 at 3.31 and 4 at 3.32 Å)", "Cu1 and Cu2": "4 Ga at 2.47 Å, 4 Cu at 3.07 Å and 4 La at 3.27 Å", "Cu3": "3 Ga (1 at 2.42 and 2 at 2.55 Å), 2 Au at 2.55 Å and 4 La at 3.28 Å", "Au": "4 Cu at 2.55 Å, 4 Ga at 3.07 Å and 4 La at 3.31 Å [distorted cuboctahedron]", "Ga1": "4 Cu at 2.55 Å, 4 Au at 3.07 Å and 4 La at 3.31 Å [distorted cuboctahedron]", "Ga2": "5 Cu (1 at 2.42 and 4 at 2.47 Å) and 4 La at 3.32 Å"}, "shortest_distances_of_other_pairs_Å": {"Ga–Ga": 3.87}, "lowest_mixture_of_other_formulas": [{"formula": "Cu", "share_of_atoms": 0.4}, {"formula": "LaGa2", "space_group": "P6/mmm", "share_of_atoms": 0.3, "formation_energy_eV_per_atom": -0.819, "structure_is_from": "the Materials Project"}, {"formula": "LaAuGa", "space_group": "Imm2", "share_of_atoms": 0.3, "formation_energy_eV_per_atom": -0.905, "structure_is_from": "Alexandria"}], "energy_above_that_mixture_meV_per_atom": 65}, "structure": {"cell": {"a": 4.346, "c": 9.871}, "sites": [["La", "2g", 0, 0.5, 0.2469], ["Cu", "1a", 0, 0, 0], ["Cu", "1b", 0.5, 0.5, 0], ["Cu", "2g", 0, 0.5, 0.6357], ["Au", "1c", 0.5, 0.5, 0.5], ["Ga", "1d", 0, 0, 0.5], ["Ga", "2g", 0, 0.5, 0.8808]], "relaxed_in": "r²SCAN", "before_relaxation": {"source": "a calculated one from the Alexandria database", "space_group": "P-4m2", "cell": {"a": 4.337, "c": 10.149}, "sites": [["La", "2g", 0, 0.5, 0.2447], ["Cu", "1a", 0, 0, 0], ["Cu", "1b", 0.5, 0.5, 0], ["Cu", "2g", 0, 0.5, 0.6393], ["Au", "1c", 0.5, 0.5, 0.5], ["Ga", "1d", 0, 0, 0.5], ["Ga", "2g", 0, 0.5, 0.8791]]}}, "notes_on_the_results": {"notes": ["No lower state came from starting with parallel or opposed spins."]}, "run_times": {"relaxation_and_ground_state": ["The learned potential PET-MAD, first guess at the structure, which DFT may not use (10 atoms): 15 s on 4 vCPUs (AMD EPYC).", "r²SCAN single point, 8 runs (10 atoms): from 22 s (192 k-points, light settings) to 67 s (192 k-points, spin-polarised, light settings) on 4 vCPUs (Intel Xeon), summing to 5.4 min.", "r²SCAN single point, 4 runs (20 atoms, spin-polarised, light settings): from 18 s to 27 s (both of those: 98 k-points) on 16 vCPUs, summing to 91 s.", "r²SCAN relaxation (10 atoms, 196 k-points, 5 steps): 42 s on 4 vCPUs (Intel Xeon).", "r²SCAN relaxation (10 atoms, 486 k-points, 5 steps): 13 s on 16 vCPUs (AMD EPYC).", "r²SCAN single point with band energies (10 atoms, 256 k-points, bands at 126 k-points): 13 s on 16 vCPUs (AMD EPYC).", "r²SCAN single point with density of states (10 atoms, 147 k-points, 1,176-point k-mesh for the density of states): 24 s on 4 vCPUs (Intel Xeon).", "r²SCAN+SOC single point with density of states (10 atoms, 147 k-points, 1,176-point k-mesh for the density of states): 31 s on 16 vCPUs (AMD EPYC).", "Together these used 67 vCPU-minutes."]}}